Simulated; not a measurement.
{"material": "amorphous SiO₂/largely crystalline HfO₂ with an oxide layer of 75% B and 25% Sn", "family": "dipole layers between amorphous silica and largely crystalline hafnia", "design": {"dopant": "Sn", "codopant": "B", "share": 75}, "added_cations_1e14_per_cm2": {"B": 5.44, "Sn": 1.81}, "method": "Learned potentials made this structure. NEP89 quenched the two films, and PET-MAD relaxed them, and then, with every mass set to 25 u, melted the middle of the stack at 5000 K, held it at 3200 K for 4.5 ps, cooled it to 1400 K in 9 ps and then to 100 K, and relaxed it. r²SCAN at 500 eV (PAW, Γ point, dipole correction) then relaxed it for up to 12 steps, towards 0.12 eV/Å. Atoms tagged 0 stayed where the potentials put them, and those tagged 2 moved as one body. The undoped stacks' and crystalline oxides' values were calculated beforehand in the DFT code, with the same PAW files. A threshold shift is the vacuum step of a blank, which is the same stack with a layer of HfO₂, less this stack's.", "check_against_measurements": "This method missed its check: for six elements, differences between mean shifts were 0.32 V off, where 0.25 was allowed and predicting no change gives 0.44. That supports a large change's direction, and not its size. The other quantities are unchecked. No measured shift was compared for B. No measured shift was compared for Sn.", "limits": "There is no silicon channel, gate metal or fixed charge, and the layer was put at the interface by hand. The potentials have no explicit long-range electrostatics. PET-MAD's energies favour large dipoles more than r²SCAN's do, so it probably exaggerates differences between layers. The slab's free faces can set its gap. The melt's height is fixed by an assumed volume for each oxide, which the added thickness mostly repeats.", "note": "This is one small glass. Its step scatters from glass to glass by 0.6 to 1.2 V, depending on the layer, so only the mean of many is a prediction. A state's shares are as the DFT code divides it among the atoms, and another division would give other shares.", "zero_of_the_shifts": "The blank only adds HfO₂ to HfO₂, which should shift nothing, yet its vacuum step lies 0.26 ± 0.05 V from that of the stack with no layer, for an unknown cause. So the zero of these shifts is unsure by about that much, and those from the blank were mostly more negative than the measured ones. This layer's mean shift is negative from the blank and positive from the stack with no layer, so the calculation doesn't show which way it moves a threshold.", "threshold_shift_of_all_cells_V": {"mean": -0.013, "standard_error": 0.08, "cells": 111, "mean_from_the_stack_with_no_layer": 0.24}, "r2SCAN": {"vacuum_step_hafnia_less_silica_eV": -1.04, "slab_gap_eV": 3.313, "highest_filled_state_shares": {"Si": 0.0, "O": 0.96, "Hf": 0.04, "B": 0.0, "Sn": 0.0}, "lowest_empty_state_shares": {"Si": 0.01, "O": 0.56, "Hf": 0.07, "B": 0.03, "Sn": 0.33}, "threshold_shift_V": -1.102, "largest_force_left_eV_per_angstrom": 0.105, "dopants": {"B": {"effective_coordination_number": 3.45, "oxygen_bond_angstrom": 1.426, "share_of_its_oxygens_on_Si": 0.25, "share_of_its_oxygens_on_Hf": 0.6}, "Sn": {"effective_coordination_number": 4.8, "oxygen_bond_angstrom": 2.022, "share_of_its_oxygens_on_Si": 0.4, "share_of_its_oxygens_on_Hf": 0.3}}, "Si_O_Si_bridges": 41, "oxygens_on_one_Si": 14, "O_O_bonds": 0}, "structure_from_the_learned_potentials": {"cell_angstrom": [10.5, 10.5, 29.0], "elements": "Si Si O O O Si O Si Si O O Si O O Si O O O O O O Si O O Si Si Si Si O O O Si O O O O Si O Si O O O O O Si O O O Si O O Si O Si O O Si O O O Si O Si O O O O O Si O Si O Hf O Hf O O O O O O O O O Hf Hf Hf Hf O O O O O O O Hf Hf Hf O O O O O Hf Hf O O O O Hf O Hf O O O Hf O Hf Hf O Hf O O Hf O O O O Hf Hf Hf O Hf O O O O O Hf O Hf O O O O O O O O B O B O O B Sn O B B O O O B O Sn", "tags": "110100111011100001001011010000100110001000000011011111000101111100111011111111111121212121222112112221222221222212122122121212212121112121111222111111111111111111111", "positions_angstrom": [[9.902, 4.39, 17.831], [5.649, 7.498, 9.66], [6.332, 1.3, 5.276], [10.205, 1.034, 12.406], [5.314, 8.679, 8.484], [4.929, 1.329, 6.13], [5.978, 2.421, 9.536], [7.181, 3.292, 10.241], [10.031, 7.643, 12.441], [9.841, 3.925, 7.003], [9.066, 7.914, 11.177], [8.053, 8.277, 14.602], [2.205, 0.236, 11.84], [1.359, 10.039, 5.523], [8.41, 9.022, 7.47], [3.289, 8.158, 5.703], [5.456, 6.79, 6.5], [3.712, 4.454, 12.221], [3.045, 9.826, 7.716], [9.927, 9.384, 7.041], [4.397, 6.522, 10.066], [8.284, 3.799, 7.465], [3.144, 2.528, 9.633], [9.179, 7.435, 13.806], [10.483, 0.13, 6.168], [5.527, 8.793, 12.62], [7.74, 1.018, 6.051], [6.879, 6.454, 7.194], [4.402, 2.863, 6.21], [0.426, 1.409, 7.038], [5.569, 4.371, 16.014], [3.821, 6.833, 6.482], [3.861, 0.31, 5.44], [6.296, 4.28, 11.236], [8.101, 10.36, 11.392], [8.003, 7.577, 6.865], [0.567, 2.962, 7.43], [3.082, 6.84, 7.961], [1.814, 3.444, 10.01], [7.867, 2.301, 7.037], [8.279, 9.181, 9.062], [9.19, 0.723, 5.297], [6.716, 6.516, 8.813], [3.444, 5.372, 5.856], [4.472, 10.071, 8.489], [1.948, 3.514, 6.855], [8.788, 9.61, 15.313], [4.377, 0.263, 9.947], [2.856, 9.693, 6.086], [4.242, 8.102, 13.354], [8.173, 2.442, 11.197], [3.35, 5.752, 9.115], [5.955, 8.196, 11.115], [8.584, 1.21, 12.176], [8.104, 3.951, 9.057], [0.556, 2.949, 9.048], [3.469, 4.04, 6.805], [7.58, 7.296, 15.855], [7.447, 10.14, 6.832], [8.906, 8.658, 17.811], [5.157, 3.766, 12.287], [4.722, 2.208, 11.72], [0.666, 10.352, 11.809], [7.545, 3.396, 15.407], [3.98, 4.497, 8.31], [5.157, 0.792, 7.664], [2.051, 5.063, 9.771], [10.495, 9.996, 10.348], [4.553, 1.873, 10.087], [7.414, 4.981, 6.769], [8.982, 9.371, 10.467], [6.832, 8.601, 13.619], [0.002, 9.298, 16.608], [9.902, 4.461, 13.417], [7.769, 1.297, 19.506], [1.688, 4.791, 13.461], [1.95, 3.926, 16.215], [9.596, 10.447, 19.497], [2.391, 7.746, 20.101], [9.353, 2.452, 20.071], [2.735, 2.666, 13.628], [0.325, 5.349, 18.722], [2.365, 9.487, 23.715], [4.706, 10.473, 18.561], [2.363, 2.803, 22.19], [3.655, 4.79, 16.591], [5.862, 8.052, 22.195], [6.806, 8.563, 17.633], [4.113, 6.649, 21.709], [7.429, 9.616, 19.285], [9.364, 9.484, 23.72], [7.612, 9.171, 21.902], [2.362, 1.427, 23.662], [0.081, 2.84, 17.862], [6.336, 10.042, 16.358], [4.115, 0.138, 23.287], [3.085, 8.294, 14.98], [0.632, 1.408, 19.614], [2.363, 6.678, 23.665], [0.613, 9.171, 21.899], [0.616, 6.65, 21.708], [9.399, 8.101, 20.032], [0.613, 3.921, 21.897], [5.863, 2.804, 22.19], [7.614, 0.137, 23.288], [2.361, 4.236, 23.716], [7.611, 6.651, 21.709], [4.129, 5.663, 18.333], [4.112, 1.4, 21.706], [7.614, 5.387, 23.288], [0.616, 1.399, 21.704], [9.363, 2.803, 22.189], [9.773, 4.861, 16.245], [5.864, 4.232, 23.719], [5.936, 2.228, 19.906], [4.113, 5.387, 23.29], [7.614, 1.399, 21.705], [0.587, 7.098, 19.578], [0.614, 5.387, 23.287], [9.364, 6.674, 23.662], [7.69, 1.181, 15.577], [4.114, 3.921, 21.902], [3.578, 9.115, 16.766], [9.363, 8.053, 22.194], [3.394, 6.472, 15.692], [4.116, 9.174, 21.898], [9.363, 1.423, 23.658], [3.9, 2.236, 17.526], [2.364, 8.054, 22.192], [3.17, 9.006, 18.732], [0.614, 0.138, 23.286], [2.318, 0.158, 19.474], [4.009, 1.663, 19.472], [6.375, 6.407, 17.789], [5.863, 9.481, 23.724], [5.758, 3.614, 13.744], [9.364, 4.234, 23.717], [1.121, 8.371, 18.044], [4.519, 0.59, 16.509], [3.447, 0.068, 14.831], [7.525, 5.173, 16.461], [5.864, 1.421, 23.657], [7.614, 3.921, 21.9], [5.86, 6.672, 23.665], [8.058, 1.425, 17.546], [7.923, 1.289, 13.624], [0.357, 6.289, 12.148], [1.604, 3.31, 11.593], [5.039, 7.887, 18.826], [0.021, 1.845, 16.877], [5.202, 10.367, 12.581], [0.443, 5.17, 12.896], [0.53, 0.654, 17.306], [2.256, 2.635, 20.022], [8.891, 9.227, 19.225], [0.508, 3.769, 14.919], [0.501, 8.931, 12.629], [6.104, 3.316, 15.082], [2.506, 3.756, 12.667], [10.102, 2.046, 15.599], [5.746, 1.902, 15.448], [8.315, 4.506, 18.149], [5.126, 6.566, 18.386], [1.14, 8.567, 15.247], [3.594, 0.942, 13.034]]}, "structure_after_r2SCAN": {"cell_angstrom": [10.5, 10.5, 29.0], "elements": "Si Si O O O Si O Si Si O O Si O O Si O O O O O O Si O O Si Si Si Si O O O Si O O O O Si O Si O O O O O Si O O O Si O O Si O Si O O Si O O O Si O Si O O O O O Si O Si O Hf O Hf O O O O O O O O O Hf Hf Hf Hf O O O O O O O Hf Hf Hf O O O O O Hf Hf O O O O Hf O Hf O O O Hf O Hf Hf O Hf O O Hf O O O O Hf Hf Hf O Hf O O O O O Hf O Hf O O O O O O O O B O B O O B Sn O B B O O O B O Sn", "tags": "110100111011100001001011010000100110001000000011011111000101111100111011111111111121212121222112112221222221222212122122121212212121112121111222111111111111111111111", "positions_angstrom": [[9.934, 4.068, 17.773], [5.646, 7.488, 9.643], [6.332, 1.3, 5.276], [10.256, 1.033, 12.322], [5.314, 8.679, 8.484], [4.929, 1.329, 6.13], [5.962, 2.422, 9.516], [7.192, 3.248, 10.228], [10.094, 7.57, 12.405], [9.841, 3.925, 7.003], [9.183, 7.798, 11.09], [8.062, 8.076, 14.543], [2.238, 0.158, 11.801], [1.359, 10.039, 5.523], [8.41, 9.022, 7.47], [3.289, 8.158, 5.703], [5.456, 6.79, 6.5], [3.771, 4.361, 12.264], [3.045, 9.826, 7.716], [9.927, 9.384, 7.041], [4.396, 6.515, 10.062], [8.284, 3.799, 7.465], [3.147, 2.514, 9.624], [9.186, 7.279, 13.712], [10.483, 0.13, 6.168], [5.547, 8.68, 12.6], [7.74, 1.018, 6.051], [6.879, 6.454, 7.194], [4.402, 2.863, 6.21], [0.426, 1.409, 7.038], [5.61, 4.075, 16.007], [3.821, 6.833, 6.482], [3.861, 0.31, 5.44], [6.338, 4.207, 11.272], [8.186, 10.232, 11.407], [8.003, 7.577, 6.865], [0.567, 2.962, 7.43], [3.082, 6.84, 7.961], [1.818, 3.429, 10.01], [7.867, 2.301, 7.037], [8.279, 9.181, 9.062], [9.19, 0.723, 5.297], [6.716, 6.516, 8.813], [3.444, 5.372, 5.856], [4.472, 10.071, 8.489], [1.948, 3.514, 6.855], [8.82, 9.387, 15.258], [4.376, 0.241, 9.949], [2.856, 9.693, 6.086], [4.282, 7.927, 13.3], [8.167, 2.331, 11.139], [3.346, 5.749, 9.114], [5.996, 8.149, 11.092], [8.624, 1.124, 12.13], [8.104, 3.951, 9.057], [0.556, 2.949, 9.048], [3.469, 4.04, 6.805], [7.585, 7.059, 15.765], [7.447, 10.14, 6.832], [8.939, 8.332, 17.709], [5.204, 3.645, 12.304], [4.739, 2.115, 11.712], [0.689, 10.309, 11.769], [7.59, 3.124, 15.388], [3.98, 4.497, 8.31], [5.157, 0.792, 7.664], [2.059, 5.049, 9.778], [10.553, 9.924, 10.303], [4.55, 1.85, 10.075], [7.414, 4.981, 6.769], [9.053, 9.279, 10.437], [6.846, 8.463, 13.586], [0.044, 8.974, 16.542], [9.976, 4.392, 13.389], [7.8, 0.942, 19.437], [1.756, 4.694, 13.504], [1.956, 3.676, 16.194], [9.65, 10.087, 19.394], [2.436, 7.4, 20.014], [9.38, 2.084, 19.989], [2.741, 2.543, 13.614], [0.365, 5.009, 18.666], [2.394, 9.08, 23.63], [4.722, 10.157, 18.473], [2.392, 2.396, 22.104], [3.696, 4.471, 16.564], [5.892, 7.645, 22.11], [6.833, 8.262, 17.549], [4.142, 6.242, 21.624], [7.476, 9.266, 19.208], [9.394, 9.076, 23.635], [7.642, 8.764, 21.817], [2.392, 1.02, 23.577], [0.104, 2.521, 17.779], [6.365, 9.756, 16.291], [4.144, -0.269, 23.202], [3.113, 7.973, 14.924], [0.659, 1.063, 19.522], [2.393, 6.271, 23.58], [0.643, 8.764, 21.814], [0.646, 6.243, 21.623], [9.432, 7.739, 19.931], [0.642, 3.514, 21.812], [5.893, 2.397, 22.105], [7.644, -0.27, 23.203], [2.39, 3.829, 23.631], [7.641, 6.244, 21.624], [4.171, 5.355, 18.291], [4.142, 0.993, 21.621], [7.643, 4.98, 23.203], [0.645, 0.992, 21.619], [9.393, 2.396, 22.104], [9.813, 4.602, 16.205], [5.894, 3.825, 23.634], [5.97, 1.866, 19.839], [4.142, 4.98, 23.205], [7.644, 0.992, 21.62], [0.63, 6.75, 19.511], [0.644, 4.98, 23.202], [9.393, 6.267, 23.577], [7.73, 0.892, 15.516], [4.143, 3.514, 21.816], [3.634, 8.8, 16.669], [9.393, 7.646, 22.108], [3.479, 6.167, 15.645], [4.146, 8.766, 21.813], [9.393, 1.016, 23.573], [3.949, 1.955, 17.461], [2.394, 7.647, 22.107], [3.19, 8.668, 18.646], [0.644, -0.269, 23.2], [2.34, -0.184, 19.366], [4.036, 1.326, 19.398], [6.423, 6.1, 17.738], [5.892, 9.074, 23.639], [5.804, 3.398, 13.741], [9.394, 3.827, 23.632], [1.155, 8.038, 17.972], [4.548, 0.306, 16.433], [3.401, -0.134, 14.793], [7.564, 4.887, 16.423], [5.894, 1.014, 23.572], [7.644, 3.514, 21.814], [5.89, 6.266, 23.58], [8.106, 1.124, 17.477], [7.972, 1.152, 13.579], [0.508, 6.257, 12.198], [1.64, 3.287, 11.596], [5.071, 7.581, 18.756], [0.082, 1.558, 16.768], [5.215, 10.254, 12.605], [0.532, 5.117, 12.919], [0.563, 0.344, 17.174], [2.277, 2.276, 19.944], [8.938, 8.871, 19.136], [0.549, 3.558, 14.855], [0.466, 8.922, 12.633], [6.15, 3.047, 15.067], [2.552, 3.677, 12.678], [10.184, 1.804, 15.489], [5.78, 1.628, 15.386], [8.348, 4.182, 18.096], [5.171, 6.259, 18.329], [1.158, 8.18, 15.186], [3.605, 0.812, 13.039]]}, "run_times": ["melt and quench of 2 cells with the learned potential PET-MAD, 64 runs (165 atoms): 3,891 to 7,274 s each on 4 vCPUs (AMD EPYC).", "r²SCAN relaxation, 127 runs (165 atoms): 132 to 909 s each on 16 vCPUs (AMD EPYC, Intel Xeon).", "HSE06 single point, 4 runs (165 atoms): 714 to 772 s each on 16 vCPUs (Intel Xeon)."]}